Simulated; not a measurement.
{"formula": "Cu2HgSiS4", "space_group": "Pmn2_1", "property": "Seebeck coefficient against doping and temperature", "of": {"carriers": "holes"}, "method": {"name": "Boltzmann equation at a constant relaxation time, on r²SCAN's bands with spin–orbit coupling", "program": "The DFT code and BoltzTraP2 26.3.1", "known_error": "In our tests on 18 doped crystals with gaps under 1 eV in r²SCAN, it missed 76 measured coefficients by 24 μV/K in the median, and nine in ten by under 100."}, "notes": ["BoltzTraP2 interpolated the bands from 131 k-points that symmetry leaves distinct, and misses further points near the edges by about 1 meV.", "Each mass is that of one parabolic band with as many holes and the same conductivity or Seebeck coefficient. Those are of the holes alone, and count the undoped crystal's own among them.", "The values without an axis are for grains of all orientations side by side.", "While one sign of carrier conducts, the coefficient depends on how the relaxation time changes with energy, and not on its length. The second set of values has scattering in proportion to the density of states, which in doped crystals missed measurements by more, nearly always falling short, and sometimes had the wrong sign.", "Doping only moves the Fermi level in the static crystal's bands, which is crude at 10²¹ per cm³. Phonon drag and polarons are left out, and whether the crystal can be so doped or so heated isn't calculated.", "The remaining notes are on the crystal's structure and ground state.", "r²SCAN puts Cu's and Ag's filled d levels too high, so such a compound's gap is typically 0.6 to 1.1 eV too narrow, and can close."], "caution": "Some of these results are doubtful; see the notes after them.", "values": {"net_doping_per_cm3": [1e+18, 1e+19, 1e+20, 1e+21], "seebeck_coefficient_microvolt_per_K": {"300 K": [554, 359, 188, 81], "600 K": [678, 492, 302, 145], "900 K": [-105, 511, 366, 186]}, "seebeck_coefficient_with_scattering_by_density_of_states_microvolt_per_K": {"300 K": [451, 258, 98, 27], "600 K": [370, 381, 197, 64], "900 K": [-433, -115, 253, 102]}, "seebeck_coefficient_by_axis_microvolt_per_K": {"a": {"300 K": [542, 348, 180, 79], "600 K": [673, 484, 294, 139], "900 K": [-64, 510, 357, 177]}, "b": {"300 K": [559, 363, 183, 75], "600 K": [670, 488, 297, 149], "900 K": [-150, 504, 371, 197]}, "c": {"300 K": [583, 388, 212, 87], "600 K": [695, 513, 320, 152], "900 K": [-140, 516, 379, 194]}}, "conductivity_over_relaxation_time_1e18_per_ohm_m_s": {"300 K": [0.023, 0.23, 2.1, 16], "600 K": [0.018, 0.18, 1.7, 15], "900 K": [0.064, 0.15, 1.5, 13]}, "conductivity_over_relaxation_time_by_axis_1e18_per_ohm_m_s": {"a": {"300 K": [0.043, 0.42, 3.6, 26], "600 K": [0.031, 0.3, 2.9, 24], "900 K": [0.093, 0.25, 2.4, 21]}, "b": {"300 K": [0.011, 0.11, 1.0, 6.9], "600 K": [0.0086, 0.085, 0.82, 6.7], "900 K": [0.035, 0.074, 0.69, 6.2]}, "c": {"300 K": [0.015, 0.15, 1.5, 15], "600 K": [0.015, 0.14, 1.4, 14], "900 K": [0.063, 0.14, 1.3, 12]}}, "undoped_seebeck_coefficient_microvolt_per_K": {"600 K": -445, "900 K": -307}, "undoped_seebeck_coefficient_with_scattering_by_density_of_states_microvolt_per_K": {"600 K": -608, "900 K": -398}, "undoped_seebeck_coefficient_by_axis_microvolt_per_K": {"a": {"600 K": -387, "900 K": -292}, "b": {"600 K": -491, "900 K": -319}, "c": {"600 K": -492, "900 K": -320}}, "undoped_conductivity_over_relaxation_time_1e18_per_ohm_m_s": {"600 K": 0.0043, "900 K": 0.087}, "undoped_conductivity_over_relaxation_time_by_axis_1e18_per_ohm_m_s": {"a": {"600 K": 0.0058, "900 K": 0.12}, "b": {"600 K": 0.0026, "900 K": 0.05}, "c": {"600 K": 0.0044, "900 K": 0.088}}, "undoped_carriers_of_each_sign_per_cm3": {"600 K": 3.4e+16, "900 K": 8.2e+17}, "fermi_level_below_the_valence_band_top_eV": {"300 K": [-0.1, -0.03, 0.04, 0.16], "600 K": [-0.27, -0.15, -0.02, 0.14], "900 K": [-0.44, -0.29, -0.11, 0.09]}, "conductivity_mass_in_electron_masses": {"300 K": [1.2, 1.2, 1.4, 1.8], "600 K": [1.6, 1.6, 1.6, 1.9], "900 K": [1.9, 1.9, 1.9, 2.2]}, "seebeck_mass_in_electron_masses": {"300 K": [1.6, 1.6, 1.9, 2.8], "600 K": [2.3, 2.3, 2.4, 2.9], "900 K": [2.6, 2.6, 2.7, 2.8]}, "highest_power_factor_over_relaxation_time_1e10_W_per_m_K2_s": {"300 K": 10, "600 K": 31, "900 K": 45}, "doping_at_that_power_factor_per_cm3": {"300 K": 1e+21, "600 K": 1e+21, "900 K": 1e+21}, "seebeck_coefficient_at_that_power_factor_microvolt_per_K": {"300 K": 81, "600 K": 145, "900 K": 186}, "with_a_coefficient_of_at_least_100_microvolt_per_K": {"highest_power_factor_over_relaxation_time_1e10_W_per_m_K2_s": {"300 K": 9.5}, "doping_at_that_power_factor_per_cm3": {"300 K": 5e+20}, "seebeck_coefficient_at_that_power_factor_microvolt_per_K": {"300 K": 101}}, "gap_of_these_bands_eV": 0.73}, "structure": {"cell": {"a": 7.611, "b": 6.447, "c": 6.267}, "sites": [["Cu", "4b", 0.2489, 0.1734, 0], ["Hg", "2a", 0, 0.3479, 0.4949], ["Si", "2a", 0, 0.6812, 0.0056], ["S", "2a", 0, 0.3575, 0.0894], ["S", "2a", 0, 0.7117, 0.6648], ["S", "4b", 0.2228, 0.8407, 0.1362]], "relaxed_in": "r²SCAN", "starting_structure": "a calculated one from the Materials Project"}, "ground_state": {"method": "r²SCAN", "program": "dft", "energy_above_hull_meV_per_atom": 0, "magnetic_order": "none"}, "notes_on_the_results": {"notes": ["The undoped crystal's own electrons and holes change the coefficient by 10 μV/K or more up to 10¹⁸ per cm³ at 600 K and up to 10¹⁹ at 900 K, and the second set's often at heavier doping and lower temperature too. Those values, of which some even have their sign reversed, hang on the gap, and on giving electrons and holes the same relaxation time. r²SCAN usually makes a gap too narrow. HSE06 gives these bands a gap of 1.64 eV.", "The bands have a gap of 0.73 eV, against a gap of 0.74 eV without spin–orbit coupling.", "Within 0.3 eV of their top, the valence bands have maxima at Γ (one valley), at the zone-boundary point k = (0, 0.5, 0) (one valley, 0.04 eV lower), at Γ (one valley, 0.10 eV lower) and at Γ (one valley, shared by 2 bands, 0.16 eV lower). Here k is in the reciprocal axes of the conventional cell. Valleys with a barrier of under 15 meV between them count as one.", "The undoped values hang on the gap, and the coefficient above all on the assumption that electrons and holes have the same relaxation time. At 600 K they hold only for a perfect crystal, since a real one's defects can outnumber so few carriers. At 300 K the gap is too wide for the sums to give them.", "The highest power factor is sought among the dopings of 10¹⁷ to 10²¹ per cm³ that give the coefficient the carriers' own sign, and leave the Fermi level within 0.5 eV of the gap. At 300, 600 and 900 K it is still rising at one of those limits. At 300 K its coefficient is under 100 μV/K in size, so the carriers' own conduction of heat would leave a poor thermoelectric."]}, "run_times": {"this_property": ["r²SCAN+SOC single point with band energies, 4 runs (16 atoms, 72 k-points): from 46 s (bands at 4 k-points) to 2.6 min (bands at 76 k-points) on 16 vCPUs (AMD EPYC), summing to 6.7 min.", "BoltzTraP2, band interpolation and Boltzmann transport (16 atoms, 24 bands, 131 irreducible k-points): 10 s on 4 vCPUs (AMD EPYC).", "BoltzTraP2, band interpolation and search for valleys (16 atoms, 24 bands, 131 irreducible k-points): 6 s on 4 vCPUs (AMD EPYC).", "Together these used 1.8 vCPU-hours."]}}